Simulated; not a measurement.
{"fragment": "OCFO", "formula": "CO2F", "face": "Cu(111)", "about": "Part of a network of reactions for the thermal atomic layer deposition of Cu on itself. The slab was cut from the crystal at rev-vdW-DF2's lattice (a = 3.608 Å), and is 6.2 Å thick, with its lowest 50% of atoms held. In rev-vdW-DF2's tests of this slab with Cl, CO and an adatom, a finer k-mesh than the energies' moved an energy of adsorption by up to 0.02 eV (1.4%), a wider cell (where the site was the same) by 0.03 eV (2.2%), and more held layers by 0.04 eV (3.0%), where the percentages are of those energies' mean size.", "method": "Plane-wave PAW DFT. rev-vdW-DF2 made the structures and vibrations, from starts that learned potentials proposed, and r²SCAN+rVV10, optB88-vdW and RPBE are single points on those structures. optB88-vdW is close kin to rev-vdW-DF2, so their agreement shows little, and RPBE has no dispersion, so it binds large fragments too weakly. A star marks what is adsorbed. Each fragment is alone in its cell on a clean face, where a film that grows is crowded and rough. Energies are electronic, with no zero-point energy unless they say so. The slab is Cu64, with its lowest 32 atoms held, in a cell of 0.90 nm² by 22.5 Å, with a dipole correction. Its k-mesh is 2×2 shifted for structures and 4×4 shifted for energies, which are extrapolated from a Gaussian smearing of 0.2 eV. Each energy had a search for lower electronic states. rev-vdW-DF2's also tested for a magnet, and the other methods have spin only where it found one. Free molecules and solids were relaxed in rev-vdW-DF2 too, in cells and meshes of their own, and each method has one cutoff for them and the slab. Atoms count as bonded within 1.22 times the sum of their covalent radii plus 0.1 Å, and hollows of different stacking aren't told apart. Wavenumbers are with the slab held still, so by the reduced mass the stretch of a bond to one of its atoms is too low, by up to about half where that atom is much the lighter.", "search": "The learned potential PET-MAD relaxed 112 starts, which were made by docking it at random sites. It then tried 64 changes to the lowest. Another learned potential relaxed 144 more starts. DFT relaxed 2 of the proposed structures.", "known_errors": ["Against 9 binding energies of H, O and small molecules on Ru, Rh and Ir, derived from measurements, the mean absolute error was 0.33 eV (29% of the mean size) in rev-vdW-DF2, 0.49 (43%) in r²SCAN+rVV10, 0.33 (29%) in optB88-vdW and 0.29 (25%) in RPBE. In rev-vdW-DF2, all of them were too strong. RPBE's error is mostly that of NH₃ and two alkanes, which it binds too weakly or not at all. In rev-vdW-DF2, 7 differences between them of over 0.2 eV (0.61 on average) were 25% off, and 100% had the right sign. So rev-vdW-DF2 missed our pass mark (0.2 eV and 25%, with differences under 50% off and 85% right in sign). Trends between faces are barely tested. No measured case had a halogen, a precursor or a large ligand, or was on Mo or a compound.", "A random 75 early fragments were searched again, about three times as hard and from another seed. In rev-vdW-DF2 that found a state over 0.1 eV lower (3% of a mean formation energy) in 6 of them, by at most 0.8 eV. The larger ones among them had had about 50 to 65 starts on PET-MAD, where later ones have 112."], "first_starts_that_became_something_else_on_PET-MAD": {"CO2* + F*": 8}, "formation_energy_eV": {"reaction": "2 H2O(g) + CH4(g) + HF(g) → OCFO* + 4.5 H2(g)", "rev-vdW-DF2": 1.8, "r²SCAN+rVV10": 1.75, "optB88-vdW": 1.62, "RPBE": 2.69, "range": "1.07 eV, 54% of their mean size (0.18 eV without RPBE)", "signs": "agree"}, "in_rev-vdW-DF2": {"bonded": "O to 1 Cu (×2)", "bonds_to_the_slab_Å": {"O1–Cu(s)": [2.01], "O3–Cu(s)": [2.01]}, "own_bonds_Å": {"O1–C2": 1.25, "C2–O3": 1.25, "C2–F4": 1.35}, "bader_charge_e": -0.7, "bader_charges_e": {"O1": -1.16, "C2": 2.23, "O3": -1.16, "F4": -0.61}, "work_function_eV": {"clean": 5.02, "with_it": 5.58}, "d_band_centre_of_the_bonded_atoms_when_clean_eV": -2.44, "largest_move_of_a_slab_atom_Å": 0.09, "wavenumbers_cm-1": "35 78 81 116 202 231 634 654 759 969 1325 1578", "structure_Å": "O1 0.00 0.00 2.09; C2 1.14 -0.01 2.61; O3 2.28 -0.03 2.09; F4 1.14 0.00 3.97; Cu(s) -0.17 -0.03 0.09; Cu(s) 2.45 -0.03 0.09"}, "run_times": ["a search for a fragment's poses with the learned potential PET-MAD (68 atoms): 552 s on 16 vCPUs (AMD EPYC).", "relaxations with a learned potential, and not DFT (68 atoms): 31 s on one shared H100.", "rev-vdW-DF2 relaxation of a slab, 3 runs (64 to 68 atoms): 33 to 155 s each on 16 vCPUs (AMD EPYC).", "rev-vdW-DF2 single point on a slab, with a search for lower electronic states, 3 runs (64 to 68 atoms): 61 to 494 s each on 16 vCPUs (AMD EPYC, Intel Xeon).", "r²SCAN+rVV10 single point on a slab, with a search for lower electronic states, 2 runs (64 to 68 atoms): 156 to 311 s each on 16 vCPUs (AMD EPYC).", "optB88-vdW single point on a slab, with a search for lower electronic states, 2 runs (64 to 68 atoms): 51 to 92 s each on 16 vCPUs (AMD EPYC).", "RPBE single point on a slab, with a search for lower electronic states, 2 runs (64 to 68 atoms): 42 to 53 s each on 16 vCPUs (AMD EPYC).", "rev-vdW-DF2 force constants of an adsorbate by finite differences in the DFT code (68 atoms): 426 s on 16 vCPUs (Intel Xeon)."]}